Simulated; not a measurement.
{"step": "H in the O vacancy → the vacancy + H on a nearby anion, in a cell of charge +1", "site": "a vacancy of O", "place": "0.5 Å into the amorphous In₃GaZn₂O₈ from interface 2, amorphous In₃GaZn₂O₈ over amorphous HfO₂", "stack": "amorphous HfO₂ on amorphous In₃GaZn₂O₈", "series": ["the reactions of one O vacancy (at O238, a vacancy of O) in a stack of amorphous HfO₂ on amorphous In₃GaZn₂O₈, by the reagent", "the step H in the O vacancy → the vacancy + H on a nearby anion, in a cell of charge +1, at the O vacancy of amorphous In₃GaZn₂O₈ in a stack of amorphous HfO₂ on amorphous In₃GaZn₂O₈, by its depth at interface 2, amorphous In₃GaZn₂O₈ over amorphous HfO₂", "H in the O vacancy → the vacancy + H on a nearby anion, in a cell of charge +1, at the vacancy that O238 leaves in a stack of amorphous HfO₂ on amorphous InGa₃Zn₂O₈, and in stacks made from the same glass, by the channel's share of In among In and Ga"], "model": "The clean cell has 260 atoms and is 11.0 × 11.0 Å in the plane. It repeats 14 Å of amorphous In₃GaZn₂O₈ and 12 Å of amorphous HfO₂, with no vacuum. The periodic stack has 14 Å of amorphous In₃GaZn₂O₈ and 12 Å of amorphous HfO₂, with two abrupt interfaces and no hydrogen. Both glasses were melted and quenched together, with walls to keep their cations from mixing, on the learned potential NEP89, and then annealed on the learned potential PET-MAD, while a restraint kept the layers from polarising along the normal. This one was chosen from 8 that r²SCAN relaxed, by their energies, gaps, built-in fields and odd coordinations. It was quenched as InGaZnO₄, and In then replaced half of the Ga, evenly in depth and on the sites with more neighbours. r²SCAN aged it by keeping whichever of 812 local disturbances lowered it, and relaxed its atoms and its period at a fixed area. The glass rearranged on that replacement, with atoms moving by up to 2.3 Å, so a site may have other neighbours than in the InGaZnO₄ stack. The disorder of so small a cell leaves a built-in field of about 0.4 V/nm in the amorphous In₃GaZn₂O₈, in r²SCAN. It is one model of many possible local structures.", "method": "Plane-wave PAW DFT in our DFT code, with waves that fade out about a cutoff of 510 eV and end at 561, the one k-point (¼, ¼, ¼) and 0.01 eV of Gaussian smearing. A model of springs sketched routes for this step, with its possible partners and the sides from which they meet. A learned potential followed those, and proposed 4 routes. The meta-GGA r²SCAN took a single point at each one's top, and relaxed the ends of each, with all atoms free in a fixed lattice. It ran a climbing-image nudged elastic band of five inner images on 2 of them, and the one with about the lowest top is given, with a preference for the named bonds and for low ends. The screened hybrid HSE06 then relaxed that route's ends and band again. The values in the double range-separated hybrid HISS are single points on HSE06's structures. A charge's periodic images are removed by this study's own solution of Komsa and Pasquarello's model for layered dielectrics. A band edge is the bulk's in the same functional, lined up by the potential in its layer. Every functional's start, top and end were solved with a search for lower electronic states. This is one step at one site of one model, and another mechanism can be lower. The energies have no vibrations, tunnelling or temperature.", "known_errors": "Against 10 measured activation energies of H₂'s reaction with dangling bonds and of the H's loss, with zero-point terms, HSE06 was 0.35 eV off on average (16% of their size). That missed our marks, but beat predicting no change between like cases. The others' mean misses were: HISS 0.36 eV (17%), r²SCAN 0.39 eV (18%). At the Si and Ge of a channel, its barriers counted from H₂ in the gas were on average 0.33 eV too low (21%), and its energies to free an H atom 0.48 eV too high (18%). Some of the measured barriers count from H₂ dissolved in the oxide, which could move that first error by 0.1 eV (6%) either way. Those are all in Si, SiGe, SiC or SiO₂, and no other material's, passivant's or step's energy was checked. In 162 cases drawn at random, a wider search from another seed found a top over 0.1 eV lower in r²SCAN for 11, by up to 1.05 eV (65% of its barrier). In 124 cases, VASP's r²SCAN barrier on the same structures differed by 0.01 eV on average (0.9%).", "notes": ["In r²SCAN an atom over 5 Å away moves by over 0.4 Å between the ends, so the energies may include a change in the stack itself.", "In r²SCAN another route's end, with the products placed otherwise, lies 0.31 eV under this one's, so the barrier from there is that much higher.", "The two paths differ in whether In5–O195, In35–H261, In36–O222 and In5–O260 change, so some of the functionals' spread may come from that."], "conventions": "The reaction energy is the end's less the start's. Each is this route's own local minimum, with the reactants or the products side by side, and their lowest form can lie well under it. Atoms keep their numbers in the clean stack, but for added ones and the site's own H, which follow those, and z runs across the layers. Each near atom is given in one periodic image, so a bond may cross the cell's edge. An IAO charge is an atom's charge in our DFT code's intrinsic atomic orbitals. This thin cell's gap is wider than the bulk's, so it can hold a carrier on atoms that it would leave in a thick layer.", "bonds_in_HSE06": {"broken": ["In5–O195", "In27–O207", "In35–O230", "Zn46–H261", "Zn53–O99"], "formed": ["In27–O240", "In32–O230", "In35–Zn46", "In36–O222", "Zn49–O99", "Zn53–O67", "Hf144–O195", "O207–H261"]}, "barrier_eV": {"HSE06": 1.41, "HISS": 1.68, "r²SCAN": 1.39}, "reverse_barrier_eV": {"HSE06": 0.47, "HISS": 0.53, "r²SCAN": 0.33}, "reaction_energy_eV": {"HSE06": 0.94, "HISS": 1.16, "r²SCAN": 1.06}, "agreement_of_the_functionals": {"spread_of_the_barrier": "0.29 eV, or 21% of HSE06's barrier", "all_give_the_reaction_energy_one_sign": true}, "paths": {"HSE06": {"distance_along_it_angstrom": [0.0, 0.73, 1.5, 2.04, 2.84, 3.31, 3.83], "uncorrected_energy_eV": [0.0, 0.02, 0.04, 0.18, 1.41, 1.03, 0.93], "lengths_angstrom": {"In5–O195": [2.45, 2.44, 2.85, 3.15, 3.16, 3.16, 3.16], "In27–O207": [2.28, 2.93, 2.95, 3.01, 2.84, 2.91, 2.98], "In27–O240": [2.71, 2.24, 2.23, 2.22, 2.22, 2.18, 2.17], "In32–O230": [2.95, 3.0, 3.0, 3.05, 2.91, 2.64, 2.24], "In35–Zn46": [3.48, 3.44, 3.34, 3.23, 3.03, 2.94, 2.92], "In35–O230": [2.15, 2.16, 2.17, 2.17, 2.24, 2.38, 2.72], "In36–O222": [2.75, 2.54, 2.52, 2.5, 2.49, 2.46, 2.42], "Zn46–H261": [1.67, 1.66, 1.63, 1.63, 1.88, 2.18, 2.23], "Zn49–O99": [3.03, 2.79, 2.2, 2.13, 2.12, 2.14, 2.14], "Zn53–O67": [2.45, 2.44, 2.18, 2.12, 2.12, 2.12, 2.09], "Zn53–O99": [2.14, 2.15, 2.41, 2.55, 2.58, 2.6, 2.67], "Hf144–O195": [3.05, 3.06, 2.79, 2.59, 2.58, 2.58, 2.58], "Hf149–H261": [2.45, 2.47, 2.48, 2.43, 2.28, 2.37, 2.43], "O207–H261": [2.54, 2.59, 2.55, 2.27, 1.31, 1.0, 0.99]}}, "r²SCAN": {"distance_along_it_angstrom": [0.0, 0.71, 1.3, 1.91, 2.62, 3.06, 3.49], "uncorrected_energy_eV": [0.0, 0.02, 0.04, 0.3, 1.38, 1.12, 1.05], "lengths_angstrom": {"In5–O260": [3.05, 2.64, 2.56, 2.48, 2.46, 2.46, 2.47], "In27–O207": [2.4, 2.68, 2.84, 2.95, 2.81, 2.88, 2.96], "In27–O240": [2.51, 2.33, 2.25, 2.23, 2.22, 2.18, 2.17], "In32–O230": [2.88, 2.95, 2.98, 2.96, 2.86, 2.59, 2.27], "In35–Zn46": [3.48, 3.45, 3.36, 3.19, 3.03, 2.94, 2.91], "In35–O230": [2.18, 2.18, 2.18, 2.2, 2.25, 2.4, 2.67], "In35–H261": [2.13, 2.13, 2.12, 2.17, 2.46, 2.54, 2.55], "Zn46–H261": [1.66, 1.65, 1.61, 1.6, 1.85, 2.13, 2.19], "Zn49–O99": [3.09, 2.88, 2.28, 2.14, 2.13, 2.15, 2.15], "Zn53–O67": [2.45, 2.38, 2.22, 2.13, 2.14, 2.12, 2.1], "Zn53–O99": [2.16, 2.19, 2.34, 2.54, 2.53, 2.58, 2.63], "Hf144–O195": [3.02, 2.66, 2.6, 2.55, 2.55, 2.55, 2.55], "Hf149–H261": [2.47, 2.48, 2.46, 2.4, 2.26, 2.35, 2.41], "O207–H261": [2.56, 2.57, 2.55, 2.16, 1.3, 1.01, 1.0]}}}, "hydrogen's_vibrations_in_r²SCAN": {"moving_atoms_with_all_others_held": ["H261"], "harmonic_modes_per_cm": {"start": [789, 832, 1375], "top": ["1205i", 932, 1215], "end": [737, 931, 2940]}, "zero_point_energy_to_add_eV": {"barrier": {"H": -0.053, "D": -0.037}, "reverse_barrier": {"H": -0.153, "D": -0.108}, "reaction_energy": {"H": 0.1, "D": 0.071}}}, "rates": {"about": "Estimates as (kT/h) exp(−barrier/kT), with any zero-point term above, and with no entropy or tunnelling. They are for atoms that already lie as at that end, so the supply of a reactant isn't in them. A barrier under 0.15 eV has none, nor has a path with no top between its ends, or an end that is held or that lies over a dip. The isotope ratio is from the harmonic partition functions of the modes above. An error of 0.1 eV is a factor of 18 at 125 °C, and of 6 at 400 °C.", "forward at 125 °C": {"log10_per_second": {"HSE06": -4.3, "HISS": -7.7, "r²SCAN": -4.0}, "spread_in_decades": 3.7, "rate_over_that_with_D_for_every_moving_H": 1.7}, "forward at 400 °C": {"log10_per_second": {"HSE06": 3.0, "HISS": 1.0, "r²SCAN": 3.1}, "spread_in_decades": 2.1, "rate_over_that_with_D_for_every_moving_H": 1.5}, "reverse at 125 °C": {"log10_per_second": {"HSE06": 8.9, "HISS": 8.1, "r²SCAN": 10.7}, "spread_in_decades": 2.6, "rate_over_that_with_D_for_every_moving_H": 3.9}, "reverse at 400 °C": {"log10_per_second": {"HSE06": 10.8, "HISS": 10.3, "r²SCAN": 11.8}, "spread_in_decades": 1.5, "rate_over_that_with_D_for_every_moving_H": 2.3}}, "electrons_in_HSE06": {"gap of amorphous In₃GaZn₂O₈, eV": 2.26, "start": {"iao_charges": {"H261": -0.42, "Zn46": 1.44, "In35": 1.06, "Hf149": 1.49, "Hf155": 1.53, "O207": -0.83}, "localised orbitals over the valence edge of amorphous In₃GaZn₂O₈": [{"eV": 5.06, "spin": "both", "filling": 0.0, "largest_shares": {"In35": 0.06, "H261": 0.06, "Zn46": 0.04, "Hf149": 0.04}}]}, "top": {"iao_charges": {"H261": 0.01, "Zn46": 1.29, "In35": 0.8, "Hf149": 1.45, "Hf155": 1.53, "O207": -0.83}, "localised orbitals over the valence edge of amorphous In₃GaZn₂O₈": [{"eV": 1.24, "spin": "both", "filling": 1.0, "largest_shares": {"H261": 0.21, "O207": 0.17, "Zn46": 0.14, "In35": 0.07}}, {"eV": 5.08, "spin": "both", "filling": 0.0, "largest_shares": {"In35": 0.09, "H261": 0.04, "Zn46": 0.04, "Hf149": 0.04}}]}, "end": {"iao_charges": {"H261": 0.28, "Zn46": 1.28, "In35": 0.5, "Hf149": 1.47, "Hf155": 1.53, "O207": -0.78}, "localised orbitals over the valence edge of amorphous In₃GaZn₂O₈": [{"eV": 1.24, "spin": "both", "filling": 1.0, "largest_shares": {"In35": 0.18, "Zn46": 0.17, "H261": 0.11, "O103": 0.06}}, {"eV": 5.0, "spin": "both", "filling": 0.0, "largest_shares": {"In35": 0.07, "Zn46": 0.07, "In24": 0.03, "Hf149": 0.03}}]}}, "ends_in_HSE06": {"start": [{"atom": "H261", "bonds_angstrom": {"Zn46": 1.672, "Hf149": 2.45}, "bond_angles_degrees": [107.6]}, {"atom": "Zn46", "bonds_angstrom": {"H261": 1.672, "O99": 1.902, "O96": 2.013, "O81": 2.021}, "bond_angles_degrees": [91.6, 98.8, 107.8, 115.5, 119.0, 120.6]}, {"atom": "In35", "bonds_angstrom": {"O134": 2.125, "O234": 2.145, "O230": 2.155, "O103": 2.174, "O62": 2.227}}, {"atom": "Hf149", "bonds_angstrom": {"O256": 1.988, "O244": 1.991, "O108": 2.027, "O183": 2.048, "O207": 2.111, "H261": 2.45}}, {"atom": "Hf155", "bonds_angstrom": {"O256": 2.058, "O230": 2.059, "O186": 2.075, "O192": 2.094, "O189": 2.143, "O106": 2.365, "O125": 2.368}}, {"atom": "O207", "bonds_angstrom": {"Hf149": 2.111, "In31": 2.197, "In27": 2.28, "Hf150": 2.451}, "bond_angles_degrees": [92.0, 96.9, 99.2, 106.9, 124.7, 141.6]}], "end": [{"atom": "H261", "bonds_angstrom": {"O207": 0.986}}, {"atom": "Zn46", "bonds_angstrom": {"O99": 1.979, "O96": 2.019, "O81": 2.096, "In35": 2.92}, "bond_angles_degrees": [91.5, 92.3, 93.2, 100.5, 101.7, 160.1]}, {"atom": "In35", "bonds_angstrom": {"O134": 2.184, "O103": 2.224, "O234": 2.244, "O62": 2.326, "Zn46": 2.92}}, {"atom": "Hf149", "bonds_angstrom": {"O256": 1.96, "O244": 1.962, "O183": 1.987, "O108": 2.022, "O207": 2.171}}, {"atom": "Hf155", "bonds_angstrom": {"O186": 2.065, "O230": 2.081, "O192": 2.081, "O256": 2.091, "O189": 2.176, "O125": 2.288, "O106": 2.377}}, {"atom": "O207", "bonds_angstrom": {"H261": 0.986, "Hf149": 2.171, "In31": 2.191, "Hf150": 2.777}, "bond_angles_degrees": [92.3, 92.8, 102.8, 115.7, 116.5, 133.6]}]}, "near_atoms_in_HSE06_angstrom": {"start": {"H261": [1.03, 0.05, 0.19], "O207": [-1.32, 0.02, -0.78], "Zn46": [1.28, 1.67, 0.53], "Hf149": [0.29, -0.12, -2.14], "In35": [1.16, -1.68, 1.46], "O234": [-0.58, -0.8, 2.36], "O81": [-0.2, 1.94, 1.87], "In27": [-1.81, 0.71, 1.34], "In31": [-1.98, -2.03, -0.36], "O62": [-0.16, -2.88, 0.12], "O256": [2.28, -0.05, -2.03], "O108": [-0.61, 1.57, -2.8], "O244": [-0.02, -2.07, -2.45], "O99": [1.5, 2.92, -0.88], "O75": [-2.96, -1.04, 1.3], "O230": [3.17, -1.44, 0.73], "Hf150": [-2.61, 1.68, -2.04], "O103": [2.04, -0.47, 3.04], "O96": [2.69, 2.05, 1.91], "O61": [-3.87, 0.32, -1.07], "Zn50": [3.47, 0.2, 1.7], "O186": [2.43, -3.12, -0.89], "Hf155": [3.59, -1.45, -1.29], "O183": [0.46, -0.25, -4.17], "Zn49": [2.21, 3.9, 1.89], "O240": [-3.1, 1.01, 3.71], "Hf156": [0.39, 1.91, -4.68], "In32": [-4.96, -1.91, 1.21], "Zn53": [2.98, 4.45, -0.96], "In36": [-3.74, 3.07, 3.43], "O67": [4.64, -4.95, -1.8], "O222": [-4.26, -5.25, 3.05], "In5": [0.01, -4.08, 10.53], "O195": [-1.17, -4.67, 12.6], "Hf144": [-3.79, 5.32, -12.89]}, "top, those over 0.1 Å from the start": {"H261": [0.0, 0.0, 0.0], "O207": [-1.09, -0.11, -0.72], "Zn46": [1.15, 1.36, 0.58], "Hf149": [0.37, -0.18, -2.25], "In35": [1.1, -1.55, 1.42], "O234": [-0.65, -0.82, 2.56], "O81": [-0.28, 1.92, 1.99], "In27": [-1.99, 0.75, 1.84], "O244": [0.05, -2.11, -2.54], "O99": [1.38, 2.99, -0.5], "O96": [2.62, 1.98, 1.88], "O61": [-3.71, 0.29, -1.07], "O183": [0.52, -0.28, -4.26], "Zn49": [1.97, 3.79, 1.37], "Zn53": [3.23, 4.71, -1.02], "In36": [-3.81, 3.24, 3.43], "In5": [0.03, -3.95, 10.16], "O195": [-1.47, -4.77, 12.83], "Hf144": [-3.7, 5.37, -12.88]}, "end, those over 0.1 Å from the start": {"H261": [-0.39, -0.07, -0.03], "O207": [-1.07, -0.14, -0.74], "Zn46": [1.23, 1.31, 0.64], "Hf149": [0.42, -0.21, -2.32], "In35": [1.07, -1.51, 1.38], "O234": [-0.71, -0.84, 2.58], "O81": [-0.28, 1.87, 1.98], "In27": [-2.05, 0.75, 1.93], "In31": [-2.08, -2.03, -0.27], "O62": [-0.26, -2.92, 0.09], "O108": [-0.6, 1.45, -2.84], "O244": [0.05, -2.12, -2.57], "O99": [1.35, 2.93, -0.48], "O230": [3.73, -1.54, 0.84], "O61": [-3.63, 0.26, -1.12], "Zn50": [3.5, 0.12, 1.85], "O186": [2.36, -2.92, -0.78], "Hf155": [3.7, -1.41, -1.24], "O183": [0.56, -0.31, -4.3], "Zn49": [1.98, 3.78, 1.38], "O240": [-3.14, 1.12, 3.76], "In32": [-5.09, -1.86, 1.25], "Zn53": [3.26, 4.73, -1.0], "In36": [-3.81, 3.29, 3.44], "O222": [-4.24, -5.35, 3.05], "In5": [0.02, -3.94, 10.16], "O195": [-1.47, -4.77, 12.83], "Hf144": [-3.7, 5.37, -12.88]}}, "other_routes_in_r²SCAN": ["Its top lies 0.12 eV over the given one's."], "run_times": ["r²SCAN relaxation in our DFT code (260 atoms): 135 s on 16 vCPUs (AMD EPYC).", "r²SCAN single point with a search for lower states in our DFT code, 4 runs (260 atoms): 209 to 303 s each on 32 vCPUs (AMD EPYC).", "sketches of the reaction's routes from a model of springs: 5 s on 2 vCPUs (AMD EPYC).", "searches for saddles and their ends with a learned potential, and not DFT (260 atoms): 28 s on one shared H100.", "r²SCAN single point in our DFT code, 4 runs (260 atoms): 100 to 113 s each on 16 vCPUs (AMD EPYC, Intel Xeon).", "r²SCAN relaxation of a reaction's end in our DFT code, 8 runs (260 atoms): 200 to 331 s each on 16 vCPUs (AMD EPYC, Intel Xeon).", "r²SCAN elastic band in our DFT code, 2 runs (260 atoms): 754 to 1,017 s each on 32 vCPUs (AMD EPYC).", "HSE06 relaxation in our DFT code (260 atoms): 35 s on one H200.", "HSE06 single point with a search for lower states in our DFT code (260 atoms): 1,199 s on 32 vCPUs (AMD EPYC).", "HSE06 relaxation of a reaction's end in our DFT code, 2 runs (260 atoms): 21 to 25 s each on one H200.", "HSE06 elastic band in our DFT code (260 atoms): 143 s on one H200.", "HSE06 single point with a search for lower states in our DFT code (260 atoms): 63 s on one H200.", "HSE06 single point with a search for lower states in our DFT code, 2 runs (260 atoms): 64 to 69 s each on one H100.", "HISS single point with a search for lower states in our DFT code, 3 runs (260 atoms): 90 to 112 s each on one H200.", "HISS single point with a search for lower states in our DFT code (260 atoms): 1,479 s on 32 vCPUs (AMD EPYC).", "r²SCAN displacements of hydrogen in our DFT code, 3 runs (260 atoms): 265 to 357 s each on 16 vCPUs (AMD EPYC)."]}